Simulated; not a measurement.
{"formula": "Cd2B2O5", "space_group": "P-1", "property": "infrared spectrum", "method": {"name": "r²SCAN, from the harmonic vibrations at Γ and the Born charges", "program": "dft", "known_error": "In our tests of r²SCAN on 200 measured infrared and Raman lines of 41 crystals, half of the frequencies were within 1.6% and nine in ten within 7%, soft ones worst, but no intensity was compared with a measurement."}, "notes": ["By symmetry, the optical modes are 27Ag, seen in Raman spectra alone; and 24Au, seen in infrared spectra alone.", "Only a few kinds of bond are examined in naming a mode's motion, so it may also stretch others.", "The lines are at their harmonic, transverse frequencies. Stability away from Γ wasn't calculated. Intensities are areas, averaged over directions and for a mole of the formula as it's written. A relative one has the largest as 100, and is null where symmetry forbids the line. Only the main shares of the kinetic energy are given.", "The remaining notes are on the crystal's structure and ground state.", "The gap in r²SCAN is typically 20 to 30% too narrow, by our tests."], "values": {"infrared_active_lines": 24, "strongest_line_cm-1": 1341, "its_intensity_km_per_mol": 2577, "total_intensity_km_per_mol": 7346, "highest_polar_longitudinal_frequency_cm-1": 1492, "lines": [{"frequency_cm-1": 60, "symmetry": "Au", "relative_intensity": 0, "raman_active": false, "kinetic_energy": "Cd 75%, O 24%"}, {"frequency_cm-1": 61, "symmetry": "Ag", "relative_intensity": null, "raman_active": true, "kinetic_energy": "Cd 79%, O 18%"}, {"frequency_cm-1": 70, "symmetry": "Ag", "relative_intensity": null, "raman_active": true, "kinetic_energy": "Cd 85%"}, {"frequency_cm-1": 83, "symmetry": "Ag", "relative_intensity": null, "raman_active": true, "kinetic_energy": "Cd 78%, O 19%"}, {"frequency_cm-1": 90, "symmetry": "Ag", "relative_intensity": null, "raman_active": true, "kinetic_energy": "Cd 84%"}, {"frequency_cm-1": 100, "symmetry": "Au", "relative_intensity": 0, "raman_active": false, "kinetic_energy": "Cd 90%"}, {"frequency_cm-1": 112, "symmetry": "Ag", "relative_intensity": null, "raman_active": true, "kinetic_energy": "O 67%, Cd 18%", "motion": "shifts B₂O₅ groups"}, {"frequency_cm-1": 117, "symmetry": "Au", "relative_intensity": 3, "raman_active": false, "kinetic_energy": "O 67%, Cd 26%"}, {"frequency_cm-1": 129, "symmetry": "Ag", "relative_intensity": null, "raman_active": true, "kinetic_energy": "Cd 86%"}, {"frequency_cm-1": 136, "symmetry": "Au", "relative_intensity": 3, "raman_active": false, "kinetic_energy": "O 75%, Cd 16%"}, {"frequency_cm-1": 153, "symmetry": "Ag", "relative_intensity": null, "raman_active": true, "kinetic_energy": "O 48%, Cd 47%"}, {"frequency_cm-1": 159, "symmetry": "Ag", "relative_intensity": null, "raman_active": true, "kinetic_energy": "Cd 56%, O 39%"}, {"frequency_cm-1": 164, "symmetry": "Au", "relative_intensity": 0, "raman_active": false, "kinetic_energy": "Cd 90%"}, {"frequency_cm-1": 206, "symmetry": "Au", "relative_intensity": 11, "raman_active": false, "kinetic_energy": "O 75%, Cd 20%", "motion": "stretches Cd–O"}, {"frequency_cm-1": 222, "symmetry": "Ag", "relative_intensity": null, "raman_active": true, "kinetic_energy": "O 92%", "motion": "turns B₂O₅ groups"}, {"frequency_cm-1": 229, "symmetry": "Ag", "relative_intensity": null, "raman_active": true, "kinetic_energy": "O 82%", "motion": "stretches Cd–O"}, {"frequency_cm-1": 232, "symmetry": "Au", "relative_intensity": 0, "raman_active": false, "kinetic_energy": "O 81%", "motion": "stretches Cd–O"}, {"frequency_cm-1": 234, "symmetry": "Au", "relative_intensity": 7, "raman_active": false, "kinetic_energy": "O 75%, Cd 16%", "motion": "stretches Cd–O"}, {"frequency_cm-1": 242, "symmetry": "Ag", "relative_intensity": null, "raman_active": true, "kinetic_energy": "O 82%", "motion": "stretches Cd–O"}, {"frequency_cm-1": 255, "symmetry": "Au", "relative_intensity": 6, "raman_active": false, "kinetic_energy": "O 83%", "motion": "stretches Cd–O"}, {"frequency_cm-1": 273, "symmetry": "Au", "relative_intensity": 6, "raman_active": false, "kinetic_energy": "O 70%, Cd 18%", "motion": "stretches Cd–O"}, {"frequency_cm-1": 276, "symmetry": "Ag", "relative_intensity": null, "raman_active": true, "kinetic_energy": "O 81%", "motion": "stretches Cd–O"}, {"frequency_cm-1": 278, "symmetry": "Ag", "relative_intensity": null, "raman_active": true, "kinetic_energy": "O 79%", "motion": "bends B₂O₅ groups"}, {"frequency_cm-1": 295, "symmetry": "Au", "relative_intensity": 2, "raman_active": false, "kinetic_energy": "O 86%", "motion": "bends B₂O₅ groups"}, {"frequency_cm-1": 315, "symmetry": "Ag", "relative_intensity": null, "raman_active": true, "kinetic_energy": "O 79%", "motion": "stretches Cd–O"}, {"frequency_cm-1": 326, "symmetry": "Ag", "relative_intensity": null, "raman_active": true, "kinetic_energy": "O 83%", "motion": "stretches Cd–O"}, {"frequency_cm-1": 335, "symmetry": "Au", "relative_intensity": 2, "raman_active": false, "kinetic_energy": "O 87%", "motion": "bends B₂O₅ groups"}, {"frequency_cm-1": 436, "symmetry": "Au", "relative_intensity": 0, "raman_active": false, "kinetic_energy": "O 88%", "motion": "bends B₂O₅ groups"}, {"frequency_cm-1": 443, "symmetry": "Ag", "relative_intensity": null, "raman_active": true, "kinetic_energy": "O 89%", "motion": "bends B₂O₅ groups"}, {"frequency_cm-1": 496, "symmetry": "Ag", "relative_intensity": null, "raman_active": true, "kinetic_energy": "O 82%, B 16%", "motion": "bends B₂O₅ groups"}, {"frequency_cm-1": 501, "symmetry": "Au", "relative_intensity": 0, "raman_active": false, "kinetic_energy": "O 80%, B 19%", "motion": "bends B₂O₅ groups"}, {"frequency_cm-1": 592, "symmetry": "Au", "relative_intensity": 6, "raman_active": false, "kinetic_energy": "O 82%, B 18%", "motion": "bends B₂O₅ groups"}, {"frequency_cm-1": 603, "symmetry": "Ag", "relative_intensity": null, "raman_active": true, "kinetic_energy": "O 83%, B 17%", "motion": "bends B₂O₅ groups"}, {"frequency_cm-1": 661, "symmetry": "Ag", "relative_intensity": null, "raman_active": true, "kinetic_energy": "O 88%", "motion": "bends B₂O₅ groups"}, {"frequency_cm-1": 663, "symmetry": "Au", "relative_intensity": 3, "raman_active": false, "kinetic_energy": "O 82%, B 18%", "motion": "bends B₂O₅ groups"}, {"frequency_cm-1": 692, "symmetry": "Au", "relative_intensity": 10, "raman_active": false, "kinetic_energy": "B 69%, O 30%", "motion": "bends B₂O₅ groups"}, {"frequency_cm-1": 694, "symmetry": "Ag", "relative_intensity": null, "raman_active": true, "kinetic_energy": "B 72%, O 28%", "motion": "bends B₂O₅ groups"}, {"frequency_cm-1": 708, "symmetry": "Au", "relative_intensity": 1, "raman_active": false, "kinetic_energy": "B 80%, O 20%", "motion": "bends B₂O₅ groups"}, {"frequency_cm-1": 708, "symmetry": "Ag", "relative_intensity": null, "raman_active": true, "kinetic_energy": "B 81%, O 19%", "motion": "bends B₂O₅ groups"}, {"frequency_cm-1": 806, "symmetry": "Au", "relative_intensity": 0, "raman_active": false, "kinetic_energy": "O 80%, B 19%", "motion": "stretches B–O symmetrically"}, {"frequency_cm-1": 811, "symmetry": "Ag", "relative_intensity": null, "raman_active": true, "kinetic_energy": "O 80%, B 19%", "motion": "stretches B–O symmetrically"}, {"frequency_cm-1": 1009, "symmetry": "Au", "relative_intensity": 8, "raman_active": false, "kinetic_energy": "O 92%", "motion": "stretches B–O symmetrically"}, {"frequency_cm-1": 1010, "symmetry": "Ag", "relative_intensity": null, "raman_active": true, "kinetic_energy": "O 92%", "motion": "stretches B–O symmetrically"}, {"frequency_cm-1": 1162, "symmetry": "Au", "relative_intensity": 72, "raman_active": false, "kinetic_energy": "B 53%, O 47%", "motion": "stretches B–O antisymmetrically"}, {"frequency_cm-1": 1177, "symmetry": "Ag", "relative_intensity": null, "raman_active": true, "kinetic_energy": "B 55%, O 45%", "motion": "stretches B–O antisymmetrically"}, {"frequency_cm-1": 1263, "symmetry": "Au", "relative_intensity": 24, "raman_active": false, "kinetic_energy": "B 69%, O 31%", "motion": "stretches B–O symmetrically"}, {"frequency_cm-1": 1263, "symmetry": "Ag", "relative_intensity": null, "raman_active": true, "kinetic_energy": "B 68%, O 32%", "motion": "stretches B–O symmetrically"}, {"frequency_cm-1": 1340, "symmetry": "Ag", "relative_intensity": null, "raman_active": true, "kinetic_energy": "B 73%, O 27%", "motion": "stretches B–O antisymmetrically"}, {"frequency_cm-1": 1341, "symmetry": "Au", "relative_intensity": 100, "raman_active": false, "kinetic_energy": "B 75%, O 25%", "motion": "stretches B–O antisymmetrically"}, {"frequency_cm-1": 1404, "symmetry": "Ag", "relative_intensity": null, "raman_active": true, "kinetic_energy": "B 74%, O 26%", "motion": "stretches B–O antisymmetrically"}, {"frequency_cm-1": 1418, "symmetry": "Au", "relative_intensity": 17, "raman_active": false, "kinetic_energy": "B 71%, O 29%", "motion": "stretches B–O antisymmetrically"}]}, "structure": {"cell": {"a": 3.45, "b": 6.372, "c": 9.965, "alpha": 105.72, "beta": 90.78, "gamma": 91.82}, "sites": [["Cd", "2i", 0.2257, 0.3473, 0.0924], ["Cd", "2i", 0.2495, 0.7764, 0.6255], ["B", "2i", 0.3227, 0.8745, 0.1813], ["B", "2i", 0.3284, 0.3274, 0.656], ["O", "2i", 0.2007, 0.0802, 0.1981], ["O", "2i", 0.2569, 0.2922, 0.5177], ["O", "2i", 0.2713, 0.705, 0.0645], ["O", "2i", 0.2737, 0.524, 0.7495], ["O", "2i", 0.4767, 0.1527, 0.6999]], "relaxed_in": "r²SCAN", "starting_structure": "a measured one from the Crystallography Open Database"}, "ground_state": {"method": "r²SCAN", "program": "dft", "energy_above_hull_meV_per_atom": 0, "magnetic_order": "none"}, "notes_on_the_results": {"notes": ["The Born charges, as means over directions and each element's atoms, are 2.41 for Cd, 2.23 for B and −1.86 for O. A line's dipole needn't follow from the mean Born charges, since their principal values run from 0.59 to 3.37 for B and from −3.18 to −0.77 for O."]}, "run_times": {"this_property": ["r²SCAN DFPT Γ-point phonons, permittivity and Born charges with their ground state (18 atoms, 48 k-points, further k-points of its own for the field's response): 6 s on one H100 GPU."]}}